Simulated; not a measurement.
{"defect": "a vacancy of O", "place": "1.9 Å from the electrode's outer plane at interface 1", "stack": "amorphous ZrO₂ between TiN(001) electrodes with 5.2 more O per nm²", "series": ["A vacancy of O, in a stack of amorphous ZrO₂ between TiN(001) electrodes with 5.2 more O per nm², by its depth", "A vacancy of O at the interface, for amorphous ZrO₂ between electrodes, by the electrode"], "model": "The clean cell has 298 atoms and an area of 116 Å², with sides of 10.8 and 10.8 Å. It repeats the electrode and the oxide with no vacuum, so it's a shorted capacitor with two interfaces, whose outer planes of metal are 19.7 Å apart. The electrode is 5 atomic planes of rock-salt TiN(001). It has r²SCAN's lattice. The oxide has 6 O atoms beyond its formula for each interface. So thin a glass lies partly in layers along the electrodes. The learned potential PET-MAD melted the oxide and cooled it over 19 ps to its bulk's density, with springs that kept the electrode whole and the layers from mixing. r²SCAN took the lowest of 3 such stacks, tried 28 local disturbances on it (none of the last round lowered it by over 0.06 eV), and relaxed its atoms and period. It is one model, and a real interface has many structures. A barrier comes from a straight line through the oxide's inner potentials, extended towards the metal, though in a glass they can bend. ", "method": "Plane-wave PAW DFT, with waves that fade out about a cutoff of 510 eV and end at 561, a shifted 2×2×1 k-mesh and 0.2 eV of Gaussian smearing, extrapolated to none. The meta-GGA r²SCAN relaxed all the atoms. The screened hybrid HSE06, the meta-GGA LAK and the GGA PBEsol are single points on its structures. Each functional's last run had a search for lower electronic states, and a free spin unless a note says otherwise. A hybrid gives the oxide the widest gap of these, and is the least suited to the metal. The learned potential PET-MAD relaxed 9 starts at this site. r²SCAN relaxed 2 of the resulting forms. Before r²SCAN's lowest form was chosen, another learned potential relaxed 64 distortions of the best so far, which gave no new form to try. The lattice is the clean stack's. Every formation energy includes r²SCAN's step to a 4×4×1 mesh, which is +0.11 eV. The oxide's band edges are its bulk's in the same functional, lined up by the potential at its inner atoms. A glass's lie in the tails of its bands. The cell is neutral, so any charge on the defect comes from the electrodes, whose Fermi level sets it. Every value is for this cell's 8.6 × 10¹³ defects per cm², with no correction to a lone defect. Inside the oxide that density favours smaller charges, lowers a positive defect's levels and raises a negative one's. No value has vibrations or temperature.", "known_errors": "Against 10 measured barriers for electrons, in stacks with stoichiometric interfaces, HSE06 was 1.34 eV off on average (42% of their size), mostly too low. That failed our check, as it did no better between like cases than predicting no change. Against 8 measured barriers for electrons, in stacks with oxidised interfaces, HSE06 was 0.80 eV off on average (25% of their size), mostly too low. That failed our check, as it did no better between like cases than predicting no change. A defect's shift of the barrier had the measured sign in 9 of 9 cases in HSE06, as a median over sites, though 7 of those medians were under 0.1 eV. No formation energy or size of a shift was checked. Where this model's barriers differ from a real gate's, a defect inside the oxide can take another charge there, and its energy differs by about its charge times that. In r²SCAN, doubling the cell's area (at one k-point) lowered the formation energies of charged defects inside the oxide by 0.07 to 0.21 eV in HfO₂ (four cases, averaging 3.5% of their mean size) and by 0.4 to 0.5 eV in SiO₂ (three, 23%). It moved two in amorphous Al₂O₃ by −0.1 and +0.7 eV, the second of which had rebuilt the small cell's glass, and two at an interface by up to 0.06 eV. A harder search, from other random starts, agreed within 0.02 eV in 22 of 23 sampled cases, and lowered one O vacancy in a glass by 1.4 eV (23%). Both used only PET-MAD. Further starts from another learned potential lowered 5 of 50 cases by over 0.1 eV, by a median of 0.4 eV (19%) and up to 4.8, and the method says whether this case had those. No search annealed, so a lower form can still be missed, above all in a glass.", "notes": ["It's only metastable here: a relaxation in which the vacancy hopped or its surroundings rebonded gave a lower formation energy, of about 3.15 eV in r²SCAN.", "In r²SCAN the bonding also changed over 5 Å from the defect (Zr140–O268), which is particular to this model, and the bands' shifts include that dipole."], "conventions": "A formation energy exchanges atoms with O₂ molecules. Edges and peaks count from the Fermi level, and the near atoms' places from the defect, with z rising through the oxide from interface 1 to 2. The barrier runs from the Fermi level to the oxide's conduction edge. The bands' shift fades towards a far electrode because the two are shorted. The barrier's shift follows that of the bands back to the nearer interface, and a positive one raises the electrode's effective work function. A peak is one in the density of Kohn–Sham states on the oxide's atoms near the defect, between −5 and +2.8 eV, and isn't a charge transition level. An orbital of both spins that lay wholly on those atoms would count as two states. The energy of moving this site's O atom elsewhere is the vacancy's formation energy plus that of the O in its new place, in a separate cell with r²SCAN's structure, so the two don't interact. A negative scavenging energy means that the electrode's interior would take it. An O that is added at the interface often takes another's site and pushes that one along it or into the oxide, so its energy depends on this model's structure.", "the_site_in_the_clean_stack_in_r²SCAN": [{"atom": "O202", "bonds_angstrom": ["Ti 1.87", "Zr 2.12", "Zr 2.19"], "bader_charge": -1.25}], "formation_energy_eV": {"HSE06": 5.5, "LAK": 5.7, "r²SCAN": 5.58, "PBEsol": 5.09}, "scavenging_energies_eV": {"on an inner site of the electrode's N, which is pushed towards the interface or into it": {"HSE06": 5.33, "LAK": 5.74, "r²SCAN": 5.38, "PBEsol": 4.67}, "in a vacancy of N that the electrode already has": {"HSE06": 1.16, "LAK": 1.08, "r²SCAN": 0.84, "PBEsol": 0.7}}, "moving_its_O_to_the_nearer_interface_eV": {"HSE06": 4.38, "LAK": 4.72, "r²SCAN": 4.43, "PBEsol": 4.07}, "electron_barrier_of_the_clean_interface_eV": {"HSE06": 2.13, "LAK": 1.77, "r²SCAN": 1.78, "PBEsol": 1.55}, "shift_of_that_barrier_eV": {"HSE06": -0.24, "LAK": -0.2, "r²SCAN": -0.2, "PBEsol": -0.18}, "agreement_of_the_functionals": {"formation_energy": "the same sign in all, with a spread of 0.61 eV, or 11% of its mean size", "shift_of_the_barrier": "the same sign in all, with a spread of 0.06 eV, or 29% of its mean size"}, "relaxed_structure": {"r²SCAN": {"bonds_angstrom": {"Ti125": {"N91": 1.92, "N113": 2.08, "N114": 2.09, "N121": 2.11, "N122": 2.14}, "Zr258": {"O289": 2.05, "O223": 2.07, "O291": 2.07, "O176": 2.14, "O287": 2.18, "N122": 2.72}, "Zr170": {"O283": 1.91, "O234": 2.1, "O176": 2.17, "O211": 2.22, "O288": 2.27, "O163": 2.31}}, "distances_across_the_vacancy_angstrom": {"Ti125–Zr258": {"now": 3.8, "clean": 3.34}, "Zr258–Zr170": {"now": 3.85, "clean": 3.41}, "Ti125–Zr170": {"now": 4.37, "clean": 3.79}}, "new_bonds_between_host_atoms_angstrom": {"Zr140–O268": 2.59}, "largest_move_of_a_host_atom_angstrom": {"within 5 Å": 0.34, "beyond": 0.24}, "near_atoms_angstrom": {"Ti125": [0.06, 0.12, -2.2], "O176": [-0.65, -1.2, 1.94], "Zr258": [-2.26, -0.42, 0.76], "Zr170": [1.42, -0.54, 1.9], "O211": [0.41, 1.39, 2.31], "O291": [-2.28, 1.51, 0.03], "N122": [-2.01, -0.34, -1.95], "O288": [2.53, -1.3, 0.08], "N121": [0.49, -1.94, -2.05], "N114": [-0.34, 2.16, -2.05], "O287": [-1.81, -2.39, -0.07], "N113": [2.1, 0.5, -2.08], "O252": [1.87, 2.6, 0.04], "Ti124": [2.47, -1.5, -1.74], "Ti129": [-1.57, -2.38, -1.91], "Ti126": [-2.47, 1.76, -1.86], "Ti118": [1.72, 2.54, -1.81], "O223": [-2.53, 0.75, 2.44], "O234": [2.97, 0.84, 2.2], "O283": [1.43, -0.57, 3.81], "N91": [0.05, 0.09, -4.12], "O289": [-4.18, -0.77, 0.1], "O163": [2.91, -2.25, 2.33]}}}, "electrons": {"HSE06": {"oxide_edges_nearest_the_defect_in_the_clean_stack_eV": {"valence": -2.93, "conduction": 2.13}, "those_edges_as_the_layer_of_defects_shifts_them_eV": {"valence": -3.13, "conduction": 1.94}, "peaks_that_it_adds_in_that_gap": "none found", "bader_electrons_gained_by_the_electrode": 0.84, "bader_charges": {"Ti125": 1.91, "Zr258": 2.67, "Zr170": 2.66}, "their_changes_from_the_clean_stack": {"Ti125": -0.19, "Zr258": -0.05, "Zr170": -0.06}, "spin_on_the_near_atoms_muB": 0.0, "shift_of_the_oxide's_bands_eV_by_distance_from_that_interface": {"5 Å": -0.2, "7 Å": -0.18, "10 Å": -0.12, "13 Å": -0.11, "16 Å": -0.09}}, "LAK": {"oxide_edges_nearest_the_defect_in_the_clean_stack_eV": {"valence": -2.32, "conduction": 1.77}, "those_edges_as_the_layer_of_defects_shifts_them_eV": {"valence": -2.49, "conduction": 1.61}, "peaks_that_it_adds_in_that_gap": "none found", "bader_electrons_gained_by_the_electrode": 0.83, "bader_charges": {"Ti125": 1.92, "Zr258": 2.64, "Zr170": 2.64}, "their_changes_from_the_clean_stack": {"Ti125": -0.19, "Zr258": -0.06, "Zr170": -0.07}, "spin_on_the_near_atoms_muB": 0.0, "shift_of_the_oxide's_bands_eV_by_distance_from_that_interface": {"5 Å": -0.17, "7 Å": -0.15, "10 Å": -0.1, "13 Å": -0.09, "16 Å": -0.08}}, "r²SCAN": {"oxide_edges_nearest_the_defect_in_the_clean_stack_eV": {"valence": -2.21, "conduction": 1.78}, "those_edges_as_the_layer_of_defects_shifts_them_eV": {"valence": -2.38, "conduction": 1.62}, "peaks_that_it_adds_in_that_gap": "none found", "bader_electrons_gained_by_the_electrode": 0.81, "bader_charges": {"Ti125": 1.86, "Zr258": 2.61, "Zr170": 2.61}, "their_changes_from_the_clean_stack": {"Ti125": -0.19, "Zr258": -0.05, "Zr170": -0.07}, "spin_on_the_near_atoms_muB": 0.0, "shift_of_the_oxide's_bands_eV_by_distance_from_that_interface": {"5 Å": -0.17, "7 Å": -0.15, "10 Å": -0.1, "13 Å": -0.09, "16 Å": -0.07}}, "PBEsol": {"oxide_edges_nearest_the_defect_in_the_clean_stack_eV": {"valence": -1.93, "conduction": 1.55}, "those_edges_as_the_layer_of_defects_shifts_them_eV": {"valence": -2.07, "conduction": 1.41}, "peaks_that_it_adds_in_that_gap": "none found", "bader_electrons_gained_by_the_electrode": 0.76, "bader_charges": {"Ti125": 1.75, "Zr258": 2.5, "Zr170": 2.5}, "their_changes_from_the_clean_stack": {"Ti125": -0.19, "Zr258": -0.05, "Zr170": -0.06}, "spin_on_the_near_atoms_muB": 0.0, "shift_of_the_oxide's_bands_eV_by_distance_from_that_interface": {"5 Å": -0.14, "7 Å": -0.13, "10 Å": -0.09, "13 Å": -0.08, "16 Å": -0.06}}}, "run_times": ["search of the defect's forms with the learned potential PET-MAD, 5 runs (297 to 299 atoms): 159 to 837 s each on 16 vCPUs (AMD EPYC, Intel Xeon).", "relaxation with r²SCAN, 21 runs (297 to 299 atoms): 122 to 989 s each on 16 vCPUs (AMD EPYC, Intel Xeon).", "single point with r²SCAN, 12 runs (297 to 299 atoms): 236 to 1,132 s each on 32 vCPUs (AMD EPYC, Intel Xeon).", "relaxations with a learned potential, and not DFT, 5 runs (297 to 299 atoms): 11 to 16 s each on one shared H100.", "single point with HSE06, 6 runs (297 to 299 atoms): 176 to 221 s each on one H200.", "single point with LAK, 6 runs (297 to 299 atoms): 547 to 1,153 s each on 32 vCPUs (AMD EPYC).", "single point with PBEsol, 6 runs (297 to 299 atoms): 417 to 1,235 s each on 32 vCPUs (AMD EPYC, Intel Xeon).", "survey of an interstitial's places with the learned potential PET-MAD, 2 runs (299 atoms): 189 to 233 s each on 16 vCPUs (AMD EPYC)."]}